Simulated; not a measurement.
{"subject": "A step of wet etching: the Si–Si bond of SiH–Si under the dimer of a nine-atom cage cut from Si(100) and capped with H, attacked in water by OH⁻, with 3 further water molecules", "context": "The cluster is a free molecule that stands for one site of silicon, with no lattice to hold it. The etchant is met in TMAH, KOH and ammonia baths. Clusters and etchants are crossed systematically, so this needn't be a workable etch, and one step's rate isn't a film's etch rate.", "cluster_smiles": "[SiH2]1[SiH]2[SiH2][SiH]3[SiH2][SiH]1[SiH:1]([SiH2]2)[SiH2:2]3", "etchant_smiles": "[OH-:3]", "numbered_atoms": "1 is the centre, 2 leaves it, and 3 or an atom like it attacks. Protons on N, O, S and halogens are free to move, so the names are of the starting forms.", "total_charge": -1, "method": {"search": "A learned potential (OrbMol-v2), with a correction for the solvent that we fitted to DFT, searched at random for the complexes, intermediates and saddles, with protons passing directly or by way of the other molecules. It kept only paths on which the named etchant breaks the named bond, though a water may bind the centre too, and which leave the cluster's other bonds whole. So an attack by another of the molecules, on another bond or on a capping group may be faster. Most of that search ran on a quicker network that we taught to copy the potential, which then refined the lowest. All structures are closed shells, so no path by way of radicals, or of the solid's own electrons and holes, was searched.", "structures_and_vibrations": "B3LYP-D4 in PySCF, in a C-PCM continuum of water with SMD's radii (but at least 2 Å for metals), then converged the lowest candidates, followed each saddle downhill to both its ends by relaxations in short steps, and gave the vibrations, by differences of its forces. Its basis is def2-SVP on H to F, and def2-TZVP on heavier atoms without the main groups' f functions, with diffuse functions on N, chalcogens and halogens. Every structure, vibration and energy here is from DFT or beyond. ", "energies": "Final energies are single points by PySCF, in the def2-TZVPD basis with density fitting, in SMD's continuum of water at 25 °C, with SMD18's radii for Br and I and at least 2 Å for each metal. Elements past Kr have def2's scalar-relativistic core potentials, and there is no other relativity, no spin–orbit coupling and no counterpoise correction. The second continuum is C-PCM, with 1.2 times the van der Waals radii (1.32 Å for H, and at least 2.4 Å for metals) and no surface tensions. The values in a vacuum are on the same structures. There most ions with two or more negative charges don't bind their last electrons, which only the basis holds in. CCSD(T) is a composite estimate of its basis limit in a vacuum, with ωB97M-V's solvation energy added: Hartree–Fock in quadruple zeta, MP2's correlation extrapolated from triple and quadruple zeta (both by PySCF), and Psi4's DLPNO-CCSD(T) less its local MP2 in triple zeta, with its normal cut-offs, but for a tight one on pairs and looser ones on triples. The bases are jun-cc-pV(n+d)Z for H, B to F and Al to Cl, cc-pwCVnZ for the d block, and aug-cc-pwCVnZ less its highest diffuse shell for the heavier p block, with core potentials from Cu on. The d block's outer cores and the heavier p block's d shells are correlated, and other cores are frozen. On 14 small reactions of ours, the local approximation was 0.014 eV (0.6% of their mean size) from canonical CCSD(T) on average, and at most 0.04 eV (3%), and bound every complex a little too weakly.", "charges_and_bond_orders": "Charges, Wiberg's bond orders (both in intrinsic atomic orbitals) and frontier levels are ωB97M-V's in SMD. Atoms are numbered by their lines in that point's own structure, and angles are in degrees.", "free_energies": "A free energy adds to each method's energy the zero-point and thermal terms of a rigid rotor and harmonic oscillator, with Grimme's free-rotor entropy for soft modes, at 1 mol/L. Each state is the lowest arrangement that was found for it, with no symmetry number or entropy of conformers, so values are for one bond. Changes of conformer and of hydrogen bonds, the moves of protons away from an intermediate's centre or within the reactants' and products' complexes, and a metal's uptake of water are all taken to be fast.", "barriers_and_rates": "The barrier is the largest rise in free energy along the path, from the separate reactants, their complex, or any intermediate that is reached before that rise's top. B3LYP-D4, with estimated thermal terms, judges which minima off the path are so reached. But where such a minimum seemed deep enough to raise the barrier, and its way in lay within about 30 kJ/mol of that top, ωB97M-V at 25 °C settles it for all methods. Every method's barrier is along the path that is lowest by ωB97M-V, which needn't be its own lowest. Rates are Eyring's, with no tunnelling or recrossing. The continuum is that of pure water at 25 °C at every temperature, which is a rough stand-in for a hot or concentrated bath, and its own entropy is counted in the energy. Bringing molecules together costs a gas's entropy here, so a barrier from the separate reactants probably grows too fast with temperature, by roughly 15 kJ/mol in 100 K, and these rates give no reliable activation energy."}, "known_errors": "These calculations missed their check against measurements, in every method. On 31 measured rates of molecules in water, ωB97M-V's barriers are 13 kJ/mol (17%) off on average, which is over a hundredfold in rate. It orders 49 of 53 clearly different pairs of molecules' rates rightly, but its differences are about as far off as the measured ones are large. Against 19 etch rates of Si, Ge and their compounds, each taken as one site's barrier, it's 27 kJ/mol (30%) off, and orders only 16 of 21 clear pairs rightly, so it doesn't predict selectivities. Its 22 activation energies are 30 kJ/mol (51%) too low on average. No molecule tested an oxidation, fluoride's attack on Si, or any bond of Si or Ge but Si–O, and nothing tested HfO₂, ZrO₂, a low-k film or any III–V compound but AlN. For Si–Si and Si–H bonds, ωB97M-V's barriers are 4 kJ/mol (5%) off on average against five etch rates of silicon, in baths with no oxidant. Water's own path also runs in such a bath, so a barrier above water's doesn't mean that this etchant slows the step. In our own tests, three new searches in place of the one, with an earlier and less thorough way of following them up, moved 102 barriers by 4 kJ/mol (6%) on average, 13 of them by over 10, and by at most 26. Converging and vibrating the structures again in a triple-zeta basis on every atom moved 21 smaller cases' barriers by 1.2 kJ/mol (1.4%) on average, and by at most 4. The forces leave out the grid's response. Adding it, on a finer grid, moved 34 structures' free energies by 0.3 kJ/mol on average (0.4% of a typical barrier), and by at most 3.", "separate_reactants": {"about": "The zero of every level is the cluster alone at 1 mol/L, and the etchant together with its waters at 1 mol/L, each in the continuum.", "cluster": {"centre": "Si8", "centre's_charge": 0.04, "centre's_neighbours": [{"atoms": "Si8–Si7", "group": "SiH₂(Si), which leaves", "length_ang": 2.353, "bond_order": 0.99, "charge": 0.24}, {"atoms": "Si8–Si4", "group": "SiH(Si)(Si)", "length_ang": 2.376, "bond_order": 0.98, "charge": 0.05, "angle_from_the_leaving_atom": 105}, {"atoms": "Si8–Si9", "group": "SiH₂(Si)", "length_ang": 2.353, "bond_order": 0.99, "charge": 0.24, "angle_from_the_leaving_atom": 105}, {"atoms": "Si8–H21", "group": "H", "length_ang": 1.489, "bond_order": 0.96, "charge": -0.08, "angle_from_the_leaving_atom": 114}], "highest_filled_eV": -8.945, "lowest_empty_eV": 0.28}, "etchant_with_its_waters": {"molecules": "OH⁻ + 3 H₂O", "highest_filled_eV": -9.85}}, "mechanism": "associative: the centre takes a new group, and the bond breaks afterwards", "lowest_path_found": [{"point": "the reactants' complex", "molecules": "Si₉H₁₄ + OH⁻ + 3 H₂O", "free_energy_at_25_C_kJ_per_mol": {"ωB97M-V": 31.3, "PBE0-D3(BJ)": 32.9, "r²SCAN-D4": 30.7, "LC-ωPBE-D3(BJ)": 32.0, "ωB97M-V in C-PCM": 39.3}, "energy_without_thermal_terms_by_ωB97M-V_kJ_per_mol": -24.1, "centre": "Si7", "centre's_charge": 0.04, "centre's_neighbours": [{"atoms": "Si7–Si9", "group": "SiH₂(Si), which leaves", "length_ang": 2.35, "bond_order": 0.99, "charge": 0.24}, {"atoms": "Si7–Si6", "group": "SiH(Si)(Si)", "length_ang": 2.373, "bond_order": 0.97, "charge": 0.05, "angle_from_the_leaving_atom": 105}, {"atoms": "Si7–Si8", "group": "SiH₂(Si)", "length_ang": 2.353, "bond_order": 0.99, "charge": 0.24, "angle_from_the_leaving_atom": 104}, {"atoms": "Si7–H23", "group": "H", "length_ang": 1.485, "bond_order": 0.96, "charge": -0.08, "angle_from_the_leaving_atom": 115}]}, {"point": "saddle 1", "what": "Between the two ends of its descents, Si7–O12 forms.", "unstable_mode_per_cm": "121i", "that_mode_mostly_changes": ["Si7–O12"], "free_energy_at_25_C_kJ_per_mol": {"ωB97M-V": 49.3, "PBE0-D3(BJ)": 54.3, "r²SCAN-D4": 49.6, "LC-ωPBE-D3(BJ)": 57.7, "ωB97M-V in C-PCM": 44.6}, "energy_without_thermal_terms_by_ωB97M-V_kJ_per_mol": -21.2, "centre": "Si7", "centre's_charge": 0.21, "centre's_neighbours": [{"atoms": "Si7–Si9", "group": "SiH₂(Si), which leaves", "length_ang": 2.344, "bond_order": 0.98, "charge": 0.23}, {"atoms": "Si7–Si6", "group": "SiH(Si)(Si)", "length_ang": 2.361, "bond_order": 0.96, "charge": 0.05, "angle_from_the_leaving_atom": 109}, {"atoms": "Si7–Si8", "group": "SiH₂(Si)", "length_ang": 2.419, "bond_order": 0.88, "charge": 0.13, "angle_from_the_leaving_atom": 97}, {"atoms": "Si7–O12", "group": "OH", "length_ang": 2.364, "bond_order": 0.15, "charge": -0.91, "hydrogen_bonds_accepted": 2, "angle_from_the_leaving_atom": 82}, {"atoms": "Si7–H23", "group": "H", "length_ang": 1.485, "bond_order": 0.93, "charge": -0.11, "angle_from_the_leaving_atom": 123}]}, {"point": "intermediate 1", "what": "an adduct", "molecules": "Si₉H₁₅O⁻ + 3 H₂O", "free_energy_at_25_C_kJ_per_mol": {"ωB97M-V": 30.0, "PBE0-D3(BJ)": 35.5, "r²SCAN-D4": 32.8, "LC-ωPBE-D3(BJ)": 46.1, "ωB97M-V in C-PCM": 24.1}, "energy_without_thermal_terms_by_ωB97M-V_kJ_per_mol": -40.0, "centre": "Si7", "centre's_charge": 0.43, "centre's_neighbours": [{"atoms": "Si7–Si9", "group": "SiH₂(Si), which leaves", "length_ang": 2.354, "bond_order": 0.95, "charge": 0.19}, {"atoms": "Si7–Si6", "group": "SiH(Si)(Si)", "length_ang": 2.379, "bond_order": 0.93, "charge": 0.01, "angle_from_the_leaving_atom": 109}, {"atoms": "Si7–Si8", "group": "SiH₂(Si)", "length_ang": 2.572, "bond_order": 0.69, "charge": 0.01, "angle_from_the_leaving_atom": 88}, {"atoms": "Si7–O10", "group": "OH", "length_ang": 1.864, "bond_order": 0.39, "charge": -0.88, "hydrogen_bonds_accepted": 2, "angle_from_the_leaving_atom": 92}, {"atoms": "Si7–H23", "group": "H", "length_ang": 1.498, "bond_order": 0.88, "charge": -0.15, "angle_from_the_leaving_atom": 128}]}, {"point": "saddle 2", "what": "Between the two ends of its descents, Si7–Si9 breaks.", "unstable_mode_per_cm": "67i", "that_mode_mostly_changes": ["Si7–Si9"], "free_energy_at_25_C_kJ_per_mol": {"ωB97M-V": 46.4, "PBE0-D3(BJ)": 54.0, "r²SCAN-D4": 50.5, "LC-ωPBE-D3(BJ)": 70.8, "ωB97M-V in C-PCM": 41.1}, "energy_without_thermal_terms_by_ωB97M-V_kJ_per_mol": -24.4, "centre": "Si7", "centre's_charge": 0.62, "centre's_neighbours": [{"atoms": "Si7–Si9", "group": "SiH₂(Si), which leaves", "length_ang": 3.049, "bond_order": 0.26, "charge": -0.22}, {"atoms": "Si7–Si6", "group": "SiH(Si)(Si)", "length_ang": 2.363, "bond_order": 0.93, "charge": -0.01, "angle_from_the_leaving_atom": 88}, {"atoms": "Si7–Si8", "group": "SiH₂(Si)", "length_ang": 2.345, "bond_order": 0.96, "charge": 0.2, "angle_from_the_leaving_atom": 79}, {"atoms": "Si7–O13", "group": "OH", "length_ang": 1.694, "bond_order": 0.69, "charge": -0.89, "hydrogen_bonds_accepted": 1, "angle_from_the_leaving_atom": 79}, {"atoms": "Si7–H23", "group": "H", "length_ang": 1.527, "bond_order": 0.8, "charge": -0.22, "angle_from_the_leaving_atom": 174}]}, {"point": "intermediate 2", "what": "an intermediate with the bond broken and a new group on the centre", "molecules": "Si₉H₁₅O⁻ + 3 H₂O", "free_energy_at_25_C_kJ_per_mol": {"ωB97M-V": 26.7, "PBE0-D3(BJ)": 35.8, "r²SCAN-D4": 30.1, "LC-ωPBE-D3(BJ)": 50.5, "ωB97M-V in C-PCM": 20.7}, "energy_without_thermal_terms_by_ωB97M-V_kJ_per_mol": -37.9, "centre": "Si7", "centre's_charge": 0.68, "centre's_neighbours": [{"atoms": "Si7–Si9", "group": "SiH₂(Si), which leaves", "length_ang": 3.994, "bond_order": 0, "charge": -0.3}, {"atoms": "Si7–Si6", "group": "SiH(Si)(Si)", "length_ang": 2.361, "bond_order": 0.94, "charge": -0.02, "angle_from_the_leaving_atom": 91}, {"atoms": "Si7–Si8", "group": "SiH₂(Si)", "length_ang": 2.372, "bond_order": 0.95, "charge": 0.18, "angle_from_the_leaving_atom": 78}, {"atoms": "Si7–O10", "group": "OH", "length_ang": 1.677, "bond_order": 0.73, "charge": -0.86, "hydrogen_bonds_accepted": 2, "angle_from_the_leaving_atom": 51}, {"atoms": "Si7–H23", "group": "H", "length_ang": 1.488, "bond_order": 0.93, "charge": -0.13, "angle_from_the_leaving_atom": 154}]}, {"point": "saddle 3", "what": "Between the two ends of its descents, H28 moves from O10 to Si9.", "unstable_mode_per_cm": "990i", "that_mode_mostly_changes": ["O10–H28", "Si9–H28"], "free_energy_at_25_C_kJ_per_mol": {"ωB97M-V": 34.9, "PBE0-D3(BJ)": 37.9, "r²SCAN-D4": 24.7, "LC-ωPBE-D3(BJ)": 51.9, "ωB97M-V in C-PCM": 28.8}, "energy_without_thermal_terms_by_ωB97M-V_kJ_per_mol": -19.2, "centre": "Si7", "centre's_charge": 0.71, "centre's_neighbours": [{"atoms": "Si7–Si9", "group": "SiH₂(Si), which leaves", "length_ang": 3.913, "bond_order": 0, "charge": -0.09}, {"atoms": "Si7–Si6", "group": "SiH(Si)(Si)", "length_ang": 2.368, "bond_order": 0.93, "charge": -0.03, "angle_from_the_leaving_atom": 92}, {"atoms": "Si7–Si8", "group": "SiH₂(Si)", "length_ang": 2.378, "bond_order": 0.94, "charge": 0.16, "angle_from_the_leaving_atom": 78}, {"atoms": "Si7–O10", "group": "OH", "length_ang": 1.65, "bond_order": 0.8, "charge": -0.93, "hydrogen_bonds_accepted": 2, "angle_from_the_leaving_atom": 49}, {"atoms": "Si7–H23", "group": "H", "length_ang": 1.492, "bond_order": 0.92, "charge": -0.14, "angle_from_the_leaving_atom": 156}], "other_changing_bonds": [{"atoms": "Si9–H28", "length_ang": 1.848, "bond_order": 0.53}, {"atoms": "O10–H28", "length_ang": 1.24, "bond_order": 0.39}]}, {"point": "the products' complex", "molecules": "Si₉H₁₅O⁻ + 3 H₂O", "free_energy_at_25_C_kJ_per_mol": {"ωB97M-V": -66.0, "PBE0-D3(BJ)": -45.5, "r²SCAN-D4": -61.2, "LC-ωPBE-D3(BJ)": -51.6, "ωB97M-V in C-PCM": -63.0}, "energy_without_thermal_terms_by_ωB97M-V_kJ_per_mol": -118.3, "centre": "Si7", "centre's_charge": 0.75, "centre's_neighbours": [{"atoms": "Si7–Si9", "group": "SiH₃(Si), which leaves", "length_ang": 4.556, "bond_order": 0, "charge": 0.4}, {"atoms": "Si7–Si6", "group": "SiH(Si)(Si)", "length_ang": 2.371, "bond_order": 0.91, "charge": -0.04}, {"atoms": "Si7–Si8", "group": "SiH₂(Si)", "length_ang": 2.382, "bond_order": 0.92, "charge": 0.14}, {"atoms": "Si7–O10", "group": "O", "length_ang": 1.612, "bond_order": 0.92, "charge": -1.02, "hydrogen_bonds_accepted": 3}, {"atoms": "Si7–H23", "group": "H", "length_ang": 1.505, "bond_order": 0.87, "charge": -0.18}]}], "barrier": {"at_25_C_kJ_per_mol": {"ωB97M-V": 49.3, "PBE0-D3(BJ)": 54.3, "r²SCAN-D4": 50.5, "LC-ωPBE-D3(BJ)": 70.8, "ωB97M-V in C-PCM": 44.6}, "range_over_the_methods_kJ_per_mol": 26.2, "that_range_as_percent_of_ωB97M-V's_barrier": 53, "by_ωB97M-V_it_runs": "from the separate reactants to saddle 1", "its_parts_by_ωB97M-V_kJ_per_mol": {"energy_in_a_vacuum": -105.7, "the_continuum": 84.5, "zero_point_energy": 11.8, "thermal_enthalpy": -2.4, "minus_T_times_entropy": 61.1}, "the_same_rise_by_the_structures'_B3LYP-D4_kJ_per_mol": 62.3}, "rates": [{"celsius": 25, "barrier_by_ωB97M-V_kJ_per_mol": 49.3, "log10_of_the_rate_per_second_with_1_mol_per_L_of_etchant": {"ωB97M-V": 4.1, "PBE0-D3(BJ)": 3.3, "r²SCAN-D4": 3.9, "LC-ωPBE-D3(BJ)": 0.4, "ωB97M-V in C-PCM": 5.0}, "log10_of_the_dilute_rate_constant_from_the_separate_reactants_by_ωB97M-V_L_per_mol_s": 4.1}, {"celsius": 80, "barrier_by_ωB97M-V_kJ_per_mol": 60.4, "log10_of_the_rate_per_second_with_1_mol_per_L_of_etchant": {"ωB97M-V": 3.9, "PBE0-D3(BJ)": 3.2, "r²SCAN-D4": 3.8, "LC-ωPBE-D3(BJ)": 0.8, "ωB97M-V in C-PCM": 4.6}}], "net_reaction": {"about": "That bond's reaction with the neutral reagent, between separate molecules in the continuum with no explicit water, each at 1 mol/L but for water, which is pure. Against eight measured equilibria, ωB97M-V's net reactions are 28 kJ/mol (109%) too favourable for the four in which HF replaces a borate's OH, and 6 (47%) off on average for the rest.", "smiles": "O + [SiH2]1[SiH]2[SiH2][SiH]3[SiH2][SiH]1[SiH2][SiH]3[SiH2]2 >> O[SiH]1[SiH2][SiH]2[SiH2][SiH]([SiH3])[SiH2][SiH]1[SiH2]2", "free_energy_at_25_C_kJ_per_mol": {"ωB97M-V": -38.3, "PBE0-D3(BJ)": -21.0, "r²SCAN-D4": -33.9, "LC-ωPBE-D3(BJ)": -26.2, "CCSD(T)": -28.6, "ωB97M-V in C-PCM": -38.5}, "energy_without_thermal_terms_by_ωB97M-V_kJ_per_mol": -58.6}, "starts_in_the_search": 9592, "series": ["A bond under the dimer of a nine-atom cage cut from Si(100) and capped with H, in which what changes is the centre's groups", "Si–Si bonds of a centre with H in cages cut from silicon, in which what changes is the site", "SiH–Si under the dimer of a nine-atom cage cut from Si(100) and capped with H with each etchant"], "structures_ang": {"the separate cluster": ["Si 0.179 0.973 -2.211", "Si -1.474 -0.580 -1.582", "Si -2.588 0.202 0.332", "Si -0.836 0.200 1.903", "Si 0.384 2.157 1.434", "Si 1.636 1.467 -0.430", "Si 2.528 -0.532 0.420", "Si 0.584 -1.581 1.232", "Si -0.446 -2.489 -0.679", "H 0.963 0.425 -3.353", "H -0.476 2.228 -2.677", "H -2.379 -0.870 -2.729", "H -3.673 -0.747 0.709", "H -3.185 1.555 0.165", "H -1.294 0.101 3.315", "H 1.299 2.521 2.551", "H -0.507 3.316 1.160", "H 2.668 2.452 -0.860", "H 3.221 -1.360 -0.605", "H 3.495 -0.233 1.513", "H 0.843 -2.577 2.307", "H 0.540 -3.127 -1.593", "H -1.480 -3.500 -0.323"], "the reactants' complex": ["Si -3.542 0.629 0.668", "Si -3.255 0.364 -1.647", "Si -2.728 -1.879 -2.123", "Si -0.875 -2.620 -0.876", "Si -1.301 -2.240 1.402", "Si -1.385 0.111 1.452", "Si 0.078 0.819 -0.277", "Si -1.335 1.681 -1.950", "Si 0.937 -1.162 -1.205", "O 2.805 3.071 2.268", "O 3.863 0.883 1.301", "O 3.938 1.185 -1.291", "O 2.260 -0.754 2.541", "H -3.922 2.038 0.969", "H -4.580 -0.267 1.248", "H -4.426 0.805 -2.455", "H -3.905 -2.741 -1.820", "H -2.435 -2.017 -3.578", "H -0.573 -4.043 -1.200", "H -2.578 -2.845 1.870", "H -0.193 -2.786 2.234", "H -1.074 0.701 2.782", "H 1.110 1.789 0.171", "H -0.736 1.555 -3.307", "H -1.663 3.115 -1.716", "H 2.126 -1.672 -0.471", "H 1.302 -0.993 -2.638", "H 1.918 3.092 1.881", "H 4.767 0.786 1.633", "H 3.227 2.225 1.892", "H 3.204 1.782 -1.495", "H 3.905 1.068 -0.280", "H 2.162 -1.533 1.977", "H 2.904 -0.145 2.041"], "saddle 1": ["Si -0.882 2.916 2.275", "Si 1.095 3.384 1.099", "Si 2.720 1.773 1.641", "Si 1.949 -0.404 1.186", "Si -0.030 -0.668 2.416", "Si -1.459 0.844 1.320", "Si -0.734 0.787 -0.926", "Si 0.270 2.983 -1.063", "Si 1.260 -0.438 -1.063", "O -0.755 -3.701 -0.058", "O -1.723 -1.991 -3.325", "O -1.669 -1.381 -0.801", "O -0.413 -4.390 -2.741", "H -1.889 3.980 1.992", "H -0.723 2.834 3.754", "H 1.635 4.750 1.372", "H 3.096 1.883 3.081", "H 3.958 2.035 0.851", "H 3.010 -1.399 1.519", "H 0.172 -0.290 3.845", "H -0.525 -2.071 2.394", "H -2.897 0.493 1.495", "H -1.702 0.874 -2.048", "H -0.715 4.078 -1.340", "H 1.346 3.146 -2.090", "H 2.282 0.262 -1.894", "H 1.146 -1.825 -1.582", "H 0.056 -3.552 0.448", "H -1.719 -1.715 -2.341", "H -1.192 -1.321 -3.780", "H -1.098 -2.769 -0.296", "H -2.581 -1.286 -0.491", "H -0.838 -3.570 -3.083", "H -0.451 -4.253 -1.766"], "intermediate 1": ["Si -3.248 -1.672 -1.057", "Si -1.974 -1.232 -2.976", "Si 0.043 -2.424 -2.881", "Si 1.214 -1.823 -0.934", "Si -0.204 -2.347 0.859", "Si -1.904 -0.733 0.628", "Si -0.668 1.195 -0.015", "Si -1.477 1.001 -2.449", "Si 1.467 0.515 -0.738", "O -0.058 1.500 1.720", "O 1.714 0.180 3.271", "O 1.644 3.626 1.615", "O 3.650 2.178 2.956", "H -4.569 -0.985 -1.175", "H -3.533 -3.109 -0.780", "H -2.709 -1.576 -4.233", "H -0.166 -3.902 -2.890", "H 0.867 -2.106 -4.085", "H 2.518 -2.549 -0.878", "H -0.719 -3.745 0.777", "H 0.517 -2.229 2.159", "H -2.635 -0.577 1.923", "H -1.263 2.569 -0.064", "H -0.646 1.582 -3.562", "H -2.799 1.711 -2.610", "H 2.612 0.770 0.189", "H 1.853 1.104 -2.052", "H -0.773 1.765 2.321", "H 1.854 -0.708 2.911", "H 1.042 0.599 2.667", "H 1.244 4.354 2.113", "H 0.987 2.882 1.672", "H 3.078 1.392 3.105", "H 3.041 2.793 2.490"], "saddle 2": ["Si 0.754 2.762 1.190", "Si -1.416 3.035 0.338", "Si -2.856 2.010 1.884", "Si -2.395 -0.284 1.990", "Si -0.149 -0.593 2.577", "Si 1.078 0.454 0.874", "Si 0.317 0.226 -1.352", "Si -1.207 1.961 -1.755", "Si -2.256 -0.984 -0.252", "O 3.493 -2.493 -0.661", "O 2.746 -1.894 -3.250", "O 0.896 -3.318 -0.341", "O 0.308 -1.286 -2.115", "H 0.878 3.193 2.613", "H 1.737 3.560 0.400", "H -1.784 4.473 0.165", "H -2.706 2.724 3.188", "H -4.273 2.217 1.460", "H -3.289 -0.897 3.028", "H 0.280 -0.076 3.911", "H 0.151 -2.059 2.582", "H 2.534 0.113 0.969", "H 1.569 0.768 -2.037", "H -0.658 3.009 -2.684", "H -2.512 1.558 -2.342", "H -3.678 -0.797 -0.754", "H -2.255 -2.494 -0.081", "H 3.604 -1.673 -0.155", "H 3.133 -2.073 -2.357", "H 3.213 -1.109 -3.573", "H 0.494 -3.166 0.528", "H 0.524 -2.617 -0.928", "H 1.142 -1.441 -2.628", "H 2.583 -2.807 -0.430"], "intermediate 2": ["Si 2.140 -0.969 2.967", "Si 0.274 0.318 3.584", "Si -1.619 -1.034 3.279", "Si -1.957 -1.660 1.040", "Si 0.066 -2.541 0.231", "Si 1.868 -1.084 0.635", "Si 1.323 1.143 0.071", "Si 0.350 2.075 2.022", "Si -2.531 0.178 -0.344", "O 0.336 1.268 -1.280", "O 0.333 3.115 -3.406", "O 0.862 -0.549 -3.315", "O 0.093 1.084 -5.381", "H 2.139 -2.314 3.607", "H 3.414 -0.289 3.336", "H 0.352 0.818 4.988", "H -2.818 -0.303 3.787", "H -1.450 -2.226 4.164", "H -2.899 -2.827 1.119", "H -0.040 -2.755 -1.245", "H 0.418 -3.868 0.820", "H 3.101 -1.555 -0.062", "H 2.561 1.889 -0.281", "H -0.982 2.684 1.765", "H 1.243 3.150 2.545", "H -3.384 -0.601 -1.333", "H -3.647 0.766 0.503", "H -0.640 1.027 -1.067", "H 0.227 2.484 -4.151", "H 0.351 2.535 -2.616", "H 0.369 -1.355 -3.099", "H 0.671 0.070 -2.572", "H 0.310 0.400 -4.701", "H -0.835 0.925 -5.610"], "saddle 3": ["Si -0.134 -1.907 -3.267", "Si -1.220 0.176 -3.248", "Si -3.124 -0.046 -1.894", "Si -2.597 -0.580 0.331", "Si -1.115 -2.403 0.328", "Si 0.724 -1.998 -1.081", "Si 1.604 0.172 -0.731", "Si 0.385 1.560 -2.229", "Si -1.484 1.188 1.445", "O 1.491 0.681 0.833", "O 1.861 -1.066 2.867", "O 2.826 2.670 2.064", "O 2.494 1.187 4.454", "H 0.955 -1.931 -4.285", "H -1.061 -3.033 -3.569", "H -1.603 0.648 -4.610", "H -3.994 -1.098 -2.499", "H -3.905 1.226 -1.935", "H -3.876 -1.051 0.953", "H -0.621 -2.632 1.720", "H -1.771 -3.674 -0.101", "H 1.743 -3.077 -0.919", "H 3.036 0.182 -1.152", "H 1.296 2.097 -3.283", "H -0.236 2.728 -1.546", "H -2.252 2.418 1.025", "H -1.950 0.992 2.870", "H 0.323 0.984 1.120", "H 1.011 -1.512 2.996", "H 1.718 -0.469 2.086", "H 2.263 3.456 2.001", "H 2.345 1.972 1.542", "H 2.241 0.343 4.019", "H 2.627 1.796 3.694"], "the products' complex": ["Si -1.750 -0.625 2.987", "Si 0.549 -1.106 2.918", "Si 0.780 -3.073 1.661", "Si -0.014 -2.803 -0.536", "Si -2.084 -1.696 -0.593", "Si -2.116 0.183 0.810", "Si -0.322 1.709 0.536", "Si 1.487 0.675 1.691", "Si 1.525 -1.670 -1.899", "O -0.015 2.225 -0.960", "O 2.513 2.583 -1.681", "O -0.953 1.172 -3.201", "O -0.710 4.696 -1.641", "H -2.567 -1.825 3.319", "H -2.047 0.423 4.004", "H 1.159 -1.300 4.265", "H 2.209 -3.495 1.609", "H 0.012 -4.176 2.305", "H -0.183 -4.163 -1.130", "H -3.156 -2.646 -0.178", "H -2.373 -1.310 -2.006", "H -3.453 0.838 0.686", "H -0.714 2.830 1.460", "H 2.550 0.145 0.792", "H 2.150 1.635 2.621", "H 1.146 -1.854 -3.325", "H 2.896 -2.215 -1.705", "H -0.619 1.527 -2.326", "H 1.562 2.428 -1.406", "H 2.881 1.693 -1.777", "H -1.474 0.389 -2.973", "H 1.550 -0.220 -1.603", "H 0.024 5.259 -1.357", "H -0.441 3.771 -1.365"]}, "run_times": ["search by a learned potential (OrbMol-v2) plus a model of solvation (34 atoms): 1,241 s on 32 vCPUs (AMD EPYC).", "convergence of saddles, with the descents to their ends, by B3LYP-D4 in C-PCM water, in PySCF, 4 runs (34 atoms): 668 to 1,289 s each on 16 vCPUs (AMD EPYC, Intel Xeon).", "relaxation of the lowest candidates by B3LYP-D4 in C-PCM water, in PySCF, 6 runs (23 to 34 atoms): 46 to 1,162 s each on 16 vCPUs (AMD EPYC, Intel Xeon).", "vibrations by B3LYP-D4 in C-PCM water, in PySCF, 16 runs (23 to 34 atoms): 396 to 1,082 s each on 32 vCPUs (AMD EPYC, Intel Xeon).", "def2-TZVPD single points in PySCF, in four functionals in SMD water, and in ωB97M-V also in C-PCM and a vacuum, 8 runs (34 atoms): 915 to 1,301 s each on 8 vCPUs (AMD EPYC, Intel Xeon).", "search by a learned potential (OrbMol-v2) plus a model of solvation, 3 runs (11 to 26 atoms): 33 to 453 s each on 16 vCPUs (AMD EPYC).", "relaxation of the lowest candidates by B3LYP-D4 in C-PCM water, in PySCF, 2 runs (3 to 11 atoms): 17 to 108 s each on 4 vCPUs (AMD EPYC).", "vibrations by B3LYP-D4 in C-PCM water, in PySCF, 2 runs (3 to 11 atoms): 7 to 101 s each on 4 vCPUs (AMD EPYC).", "search by a learned potential (OrbMol-v2) plus a model of solvation (3 atoms): 10 s on 4 vCPUs (AMD EPYC).", "def2-TZVPD single points in PySCF, in four functionals in SMD water, and in ωB97M-V also in C-PCM and a vacuum, 4 runs (3 to 26 atoms): 18 to 878 s each on 4 vCPUs (AMD EPYC)."]}